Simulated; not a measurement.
{"material": "VRh₃ on H-terminated diamond(001)", "family": "contacts to diamond", "design": {"semiconductor": "diamond", "face": "(001)", "contact": "VRh3", "termination": "H"}, "name": "VRh₃ on H-terminated diamond(001)", "semiconductor": "diamond", "semiconductor_face": "(001)", "contact": "VRh3", "contact_structure": "relaxed from COD 1523066", "contact_space_group": "Pm-3m", "spin": "none, so any magnetic order is left out", "terminating_element": "H", "segregated_element": null, "method": "Periodic cells of alternating semiconductor and contact, each with two interfaces and its own orientation of the contact, which takes the strain. The learned potential PET-MAD chose each cell's endings and arrangement. Our DFT code then relaxed all but the semiconductor's middle in r²SCAN (PAW, 480 eV). A barrier joins r²SCAN's Fermi level to the bulk's HSE06 band edges through the electrostatic potential in that middle, with spin–orbit coupling in the valence edge. It and the interface energy are means of the cell's two interfaces. The interface energy is against the bulk semiconductor and the strained contact, whose strain energy is the learned potential's, at the chemical potentials given, which are in the middle of any range that is left free, and against the pure element for any added atoms. That with no reservoir has each cell at the potentials that favour it least, of those that the two crystals allow. A relaxation has settled once its forces are under 0.12 eV/Å and the next step promises under 0.03 eV, or once they are under 0.35 eV/Å and two steps have gained under 0.03 eV.", "check_against_measurements": {"summary": "This method failed its comparison with measurements on such contacts. Against published hole barriers of 38 contacts on bare or terminated diamond, it was 0.62 eV off (root mean square), and 0.31 eV too high on average. The difference between two contacts or terminations was 0.66 eV off, which ties with the 0.67 eV of predicting none. Compounds and interface energies are unchecked. That comparison came before terminated faces were made to keep their order, and a rerun of most of those cases was no better. The calculated gap is 5.30 eV, against a measured 5.47 (as quoted by Baumann and Nemanich, Journal of Applied Physics 83, 2072, 1998). So these values are this method's, and aren't known to be a real contact's.", "properties": {}}, "notes": ["with one cell, the barrier is that of the arrangement found, and another search could give a different one", "every interface is clean and at 0 K; the search lets the outer 3 to 4 Å of each crystal mix, which for a reactive metal can take up most or all of the contact, as that may be only 11 Å thick", "the search is short and can miss the lowest arrangement, and the barriers have no image lowering or band bending", "the k-mesh is shifted to leave out the zone's centre, so states at a band's very edge aren't sampled; a negative barrier means that the Fermi level lies in the band, and its size is rough", "VASP supplied the band edges' small steps from the k-mesh to the true extrema, and the spin–orbit shift", "each face has one terminating atom for each of its outer atoms, and the search favoured arrangements that keep that layer on it under the contact"], "electron_barrier_eV": 4.36, "hole_barrier_eV": 0.94, "hse06_band_gap_eV": 5.3, "interface_energy_J_per_m2": 2.81, "interface_energy_with_no_reservoir_J_per_m2": 3.04, "values_are": "means over the cells", "cells_without_a_result": 0, "barrier_standard_error_eV": 0.14, "barrier_standard_error_is": "from the 0.14 eV by which such a contact's cells usually scatter", "chemical_potentials_against_the_elements_eV": {"C": 0.0, "V": -0.83, "Rh": -0.28}, "cells": [{"contact_face": "(110)", "contact_strains_percent": [0.1, -5.7], "area_angstrom2": 38.0, "formula": "C132H12Rh34V10", "electron_barrier_eV": 4.36, "hole_barrier_eV": 0.94, "interface_energy_J_per_m2": 2.81, "k_mesh": [6, 4, 1], "largest_force_eV_per_angstrom": 0.264, "relaxation_settled": true, "thickest_mixed_layer_angstrom": 0.0, "contact_atoms": 44, "contact_atoms_over_3.6_angstrom_from_the_semiconductors": 36, "structure_from_the_learned_potential": {"lattice_angstrom": [[5.035, 0.0, 0.0], [0.0, 7.553, 0.0], [0.008, 0.582, 38.323]], "species": ["Rh", "Rh", "Rh", "Rh", "Rh", "Rh", "V", "V", "Rh", "Rh", "Rh", "Rh", "H", "H", "H", "H", "H", "H", "C", "C", "C", "C", "C", "C", "C", "C", "C", "C", "C", "C", "C", "C", "C", "C", "C", "C", "C", "C", "C", "C", "C", "C", "C", "C", "C", "C", "C", "C", "C", "C", "C", "C", "C", "C", "C", "C", "C", "C", "C", "C", "C", "C", "C", "C", "C", "C", "C", "C", "C", "C", "C", "C", "C", "C", "C", "C", "C", "C", "C", "C", "C", "C", "C", "C", "C", "C", "C", "C", "C", "C", "C", "C", "C", "C", "C", "C", "C", "C", "C", "C", "C", "C", "C", "C", "C", "C", "C", "C", "C", "C", "C", "C", "C", "C", "C", "C", "C", "C", "C", "C", "C", "C", "C", "C", "C", "C", "C", "C", "C", "C", "C", "C", "C", "C", "C", "C", "C", "C", "C", "C", "C", "C", "C", "C", "C", "C", "C", "C", "C", "C", "H", "H", "H", "H", "H", "H", "Rh", "Rh", "Rh", "Rh", "V", "V", "Rh", "Rh", "Rh", "Rh", "Rh", "Rh", "V", "V", "Rh", "Rh", "Rh", "Rh", "Rh", "Rh", "V", "V", "Rh", "Rh", "Rh", "Rh", "Rh", "Rh", "V", "V", "Rh", "Rh"], "cartesian_positions_angstrom": [[3.761, 6.97, -14.696], [3.761, 3.194, -14.695], [1.244, 6.971, -14.698], [1.244, 3.193, -14.698], [5.023, 5.082, -13.399], [5.022, 1.304, -13.398], [2.507, 1.302, -13.227], [2.508, 5.081, -13.223], [3.747, 3.197, -12.065], [3.747, 6.965, -12.063], [1.267, 3.195, -12.067], [1.267, 6.966, -12.065], [1.241, 3.772, -9.839], [1.239, 6.301, -9.839], [3.801, 6.301, -9.846], [3.795, 1.268, -9.829], [3.798, 3.777, -9.842], [1.244, 1.254, -9.836], [0.813, 1.262, -8.827], [4.232, 1.266, -8.823], [0.805, 3.78, -8.819], [0.807, 6.303, -8.818], [4.233, 6.297, -8.826], [4.231, 3.78, -8.821], [1.166, 5.041, -8.017], [1.165, 2.521, -8.014], [3.878, 7.556, -8.018], [3.872, 5.04, -8.019], [1.17, 7.561, -8.012], [3.871, 2.524, -8.013], [2.526, 7.556, -7.204], [2.52, 5.041, -7.208], [2.518, 2.521, -7.201], [5.036, 5.039, -7.025], [5.037, 2.52, -7.024], [5.039, 7.559, -7.024], [2.517, 3.783, -6.277], [2.518, 6.298, -6.276], [2.52, 1.261, -6.275], [-0.001, 1.263, -6.174], [0.003, 6.3, -6.176], [5.032, 3.779, -6.176], [3.766, 6.298, -5.336], [3.764, 1.264, -5.336], [3.762, 3.782, -5.334], [1.27, 3.782, -5.339], [1.273, 6.298, -5.334], [1.272, 1.264, -5.338], [3.764, 7.559, -4.448], [3.763, 5.04, -4.447], [1.272, 2.524, -4.45], [3.763, 2.521, -4.447], [1.272, 7.558, -4.449], [1.273, 5.04, -4.448], [2.518, 0.0, -3.561], [2.518, 2.518, -3.561], [2.518, 5.036, -3.561], [0.0, 0.0, -3.561], [0.0, 2.518, -3.561], [0.0, 5.036, -3.561], [2.518, 1.259, -2.67], [2.518, 3.777, -2.67], [2.518, 6.294, -2.67], [0.0, 1.259, -2.67], [0.0, 3.777, -2.67], [5.036, 6.294, -2.67], [3.777, 6.294, -1.78], [3.777, 1.259, -1.78], [3.777, 3.777, -1.78], [1.259, 6.294, -1.78], [1.259, 1.259, -1.78], [1.259, 3.777, -1.78], [3.777, 7.553, -0.89], [3.777, 2.518, -0.89], [3.777, 5.036, -0.89], [1.259, 7.553, -0.89], [1.259, 2.518, -0.89], [1.259, 5.036, -0.89], [0.0, 5.036, 0.0], [0.0, 0.0, 0.0], [0.0, 2.518, 0.0], [2.518, 5.036, 0.0], [2.518, 0.0, 0.0], [2.518, 2.518, 0.0], [0.0, 6.294, 0.89], [0.0, 1.259, 0.89], [0.0, 3.777, 0.89], [2.518, 6.294, 0.89], [2.518, 1.259, 0.89], [2.518, 3.777, 0.89], [1.259, 3.777, 1.78], [1.259, 6.294, 1.78], [1.259, 1.259, 1.78], [3.777, 3.777, 1.78], [3.777, 6.294, 1.78], [3.777, 1.259, 1.78], [1.259, 5.036, 2.67], [1.259, 7.553, 2.67], [1.259, 2.518, 2.67], [3.777, 5.036, 2.67], [3.777, 7.553, 2.67], [3.777, 2.518, 2.67], [2.518, 2.518, 3.561], [2.518, 5.036, 3.561], [2.518, 0.0, 3.561], [5.036, 2.518, 3.561], [5.036, 5.036, 3.561], [5.036, 0.0, 3.561], [2.514, 1.259, 4.44], [2.515, 3.777, 4.44], [2.515, 6.294, 4.44], [5.032, 6.294, 4.455], [-0.0, 1.26, 4.455], [-0.003, 3.776, 4.453], [3.758, 1.261, 5.331], [1.273, 1.259, 5.336], [3.757, 6.294, 5.336], [3.758, 3.776, 5.338], [1.272, 6.294, 5.335], [1.272, 3.777, 5.338], [3.758, 0.003, 6.221], [1.276, 2.517, 6.224], [1.275, -0.001, 6.224], [3.758, 5.035, 6.225], [3.758, 2.515, 6.224], [1.274, 5.037, 6.226], [5.034, 7.556, 7.056], [5.034, 5.033, 7.06], [5.036, 2.514, 7.059], [2.517, 7.554, 7.163], [2.516, 2.511, 7.169], [2.516, 5.037, 7.167], [5.033, 3.774, 7.915], [5.035, 6.296, 7.91], [5.034, 1.256, 7.915], [2.511, 3.775, 8.088], [2.515, 6.299, 8.091], [2.518, 1.252, 8.097], [3.864, 3.774, 8.901], [1.162, 3.773, 8.902], [1.164, 6.293, 8.906], [1.163, 1.261, 8.908], [3.867, 6.293, 8.903], [3.87, 1.258, 8.907], [4.222, 5.032, 9.709], [0.8, 5.031, 9.704], [0.802, 2.52, 9.717], [0.804, -0.0, 9.709], [4.231, -0.003, 9.704], [4.224, 2.519, 9.713], [3.783, 5.024, 10.72], [1.233, 5.035, 10.717], [1.233, 2.527, 10.731], [3.792, 2.52, 10.726], [3.798, 7.542, 10.728], [1.246, 7.56, 10.729], [1.269, 3.775, 12.928], [3.75, 3.775, 12.926], [1.269, -0.001, 12.942], [3.749, -0.004, 12.943], [2.508, 1.891, 14.082], [2.508, 5.659, 14.084], [5.024, 1.89, 14.268], [5.025, 5.661, 14.269], [1.25, -0.001, 15.567], [3.767, -0.0, 15.567], [1.25, 3.775, 15.567], [3.766, 3.776, 15.567], [5.027, 1.888, 16.861], [5.026, 5.665, 16.861], [2.509, 1.889, 16.921], [2.508, 5.666, 16.92], [1.248, 0.0, 18.247], [1.248, 3.776, 18.245], [3.767, -0.001, 18.249], [3.767, 3.777, 18.248], [2.51, 1.888, 19.59], [2.51, 5.665, 19.592], [5.026, 1.889, 19.596], [5.027, 5.665, 19.596], [3.768, -0.0, 20.945], [3.768, 3.777, 20.945], [1.249, 0.0, 20.947], [1.249, 3.776, 20.947], [5.03, 1.888, 22.324], [5.029, 5.665, 22.323], [2.511, 1.889, 22.274], [2.51, 5.665, 22.273]]}, "structure_relaxed_in_r2scan": {"lattice_angstrom": [[5.035, 0.0, 0.0], [0.0, 7.553, 0.0], [-0.002, 0.584, 38.38]], "species": ["Rh", "Rh", "Rh", "Rh", "Rh", "Rh", "V", "V", "Rh", "Rh", "Rh", "Rh", "H", "H", "H", "H", "H", "H", "C", "C", "C", "C", "C", "C", "C", "C", "C", "C", "C", "C", "C", "C", "C", "C", "C", "C", "C", "C", "C", "C", "C", "C", "C", "C", "C", "C", "C", "C", "C", "C", "C", "C", "C", "C", "C", "C", "C", "C", "C", "C", "C", "C", "C", "C", "C", "C", "C", "C", "C", "C", "C", "C", "C", "C", "C", "C", "C", "C", "C", "C", "C", "C", "C", "C", "C", "C", "C", "C", "C", "C", "C", "C", "C", "C", "C", "C", "C", "C", "C", "C", "C", "C", "C", "C", "C", "C", "C", "C", "C", "C", "C", "C", "C", "C", "C", "C", "C", "C", "C", "C", "C", "C", "C", "C", "C", "C", "C", "C", "C", "C", "C", "C", "C", "C", "C", "C", "C", "C", "C", "C", "C", "C", "C", "C", "C", "C", "C", "C", "C", "C", "H", "H", "H", "H", "H", "H", "Rh", "Rh", "Rh", "Rh", "V", "V", "Rh", "Rh", "Rh", "Rh", "Rh", "Rh", "V", "V", "Rh", "Rh", "Rh", "Rh", "Rh", "Rh", "V", "V", "Rh", "Rh", "Rh", "Rh", "Rh", "Rh", "V", "V", "Rh", "Rh"], "cartesian_positions_angstrom": [[3.766, 6.967, -14.709], [3.766, 3.188, -14.708], [1.254, 6.967, -14.709], [1.254, 3.187, -14.708], [5.028, 5.078, -13.431], [5.028, 1.3, -13.42], [2.51, 1.301, -13.277], [2.511, 5.077, -13.271], [3.746, 3.193, -12.078], [3.746, 6.962, -12.078], [1.274, 3.193, -12.078], [1.275, 6.962, -12.078], [1.24, 3.775, -9.842], [1.244, 6.288, -9.85], [3.799, 6.289, -9.839], [3.803, 1.262, -9.838], [3.792, 3.782, -9.846], [1.234, 1.253, -9.848], [0.809, 1.256, -8.835], [4.226, 1.26, -8.824], [0.806, 3.771, -8.823], [0.81, 6.297, -8.833], [4.228, 6.293, -8.819], [4.224, 3.775, -8.827], [1.168, 5.036, -8.027], [1.169, 2.511, -8.021], [3.863, 7.554, -8.018], [3.859, 5.032, -8.018], [1.167, 7.554, -8.023], [3.863, 2.519, -8.018], [2.514, 7.548, -7.212], [2.511, 5.035, -7.212], [2.515, 2.518, -7.209], [5.035, 5.032, -7.029], [5.035, 2.516, -7.026], [5.034, 7.549, -7.026], [2.52, 3.778, -6.286], [2.517, 6.292, -6.285], [2.516, 1.255, -6.29], [0.001, 1.256, -6.178], [-0.001, 6.29, -6.178], [5.034, 3.775, -6.177], [3.762, 6.294, -5.342], [3.762, 1.256, -5.347], [3.762, 3.773, -5.34], [1.273, 3.774, -5.344], [1.271, 6.291, -5.342], [1.273, 1.257, -5.343], [3.764, 7.554, -4.452], [3.763, 5.034, -4.452], [1.272, 2.516, -4.452], [3.764, 2.512, -4.451], [1.272, 7.551, -4.452], [1.272, 5.032, -4.452], [2.518, 0.0, -3.561], [2.518, 2.518, -3.561], [2.518, 5.036, -3.561], [0.0, 0.0, -3.561], [0.0, 2.518, -3.561], [0.0, 5.036, -3.561], [2.518, 1.259, -2.67], [2.518, 3.777, -2.67], [2.518, 6.294, -2.67], [0.0, 1.259, -2.67], [0.0, 3.777, -2.67], [5.036, 6.294, -2.67], [3.777, 6.294, -1.78], [3.777, 1.259, -1.78], [3.777, 3.777, -1.78], [1.259, 6.294, -1.78], [1.259, 1.259, -1.78], [1.259, 3.777, -1.78], [3.777, 7.553, -0.89], [3.777, 2.518, -0.89], [3.777, 5.036, -0.89], [1.259, 7.553, -0.89], [1.259, 2.518, -0.89], [1.259, 5.036, -0.89], [0.0, 5.036, 0.0], [0.0, 0.0, 0.0], [0.0, 2.518, 0.0], [2.518, 5.036, 0.0], [2.518, 0.0, 0.0], [2.518, 2.518, 0.0], [0.0, 6.294, 0.89], [0.0, 1.259, 0.89], [0.0, 3.777, 0.89], [2.518, 6.294, 0.89], [2.518, 1.259, 0.89], [2.518, 3.777, 0.89], [1.259, 3.777, 1.78], [1.259, 6.294, 1.78], [1.259, 1.259, 1.78], [3.777, 3.777, 1.78], [3.777, 6.294, 1.78], [3.777, 1.259, 1.78], [1.259, 5.036, 2.67], [1.259, 7.553, 2.67], [1.259, 2.518, 2.67], [3.777, 5.036, 2.67], [3.777, 7.553, 2.67], [3.777, 2.518, 2.67], [2.518, 2.518, 3.561], [2.518, 5.036, 3.561], [2.518, 0.0, 3.561], [5.036, 2.518, 3.561], [5.036, 5.036, 3.561], [5.036, 0.0, 3.561], [2.519, 1.258, 4.449], [2.518, 3.777, 4.446], [2.517, 6.294, 4.448], [5.036, 6.294, 4.453], [-0.001, 1.259, 4.456], [0.001, 3.776, 4.45], [3.764, 1.26, 5.344], [1.272, 1.262, 5.342], [3.764, 6.294, 5.339], [3.765, 3.778, 5.336], [1.271, 6.293, 5.342], [1.271, 3.776, 5.337], [3.764, -0.001, 6.23], [1.273, 2.521, 6.232], [1.271, 0.001, 6.228], [3.76, 5.035, 6.227], [3.761, 2.522, 6.23], [1.274, 5.033, 6.23], [5.036, 7.553, 7.069], [5.034, 5.037, 7.062], [5.034, 2.519, 7.067], [2.517, 7.551, 7.173], [2.518, 2.518, 7.177], [2.518, 5.038, 7.173], [5.036, 3.78, 7.912], [5.034, 6.292, 7.916], [5.035, 1.26, 7.916], [2.518, 3.779, 8.098], [2.52, 6.294, 8.1], [2.52, 1.257, 8.099], [3.866, 3.78, 8.906], [1.171, 3.778, 8.905], [1.173, 6.293, 8.906], [1.172, 1.26, 8.907], [3.864, 6.293, 8.911], [3.865, 1.261, 8.908], [4.227, 5.035, 9.717], [0.809, 5.035, 9.712], [0.811, 2.521, 9.712], [0.806, -0.001, 9.707], [4.224, 0.001, 9.711], [4.228, 2.522, 9.713], [3.798, 5.037, 10.732], [1.232, 5.04, 10.729], [1.236, 2.52, 10.728], [3.802, 2.516, 10.728], [3.788, 7.55, 10.731], [1.244, 7.555, 10.726], [1.273, 3.773, 12.955], [3.744, 3.774, 12.955], [1.272, -0.003, 12.955], [3.745, -0.003, 12.956], [2.509, 1.883, 14.147], [2.509, 5.663, 14.148], [5.027, 1.886, 14.306], [5.027, 5.661, 14.305], [1.253, -0.003, 15.585], [3.765, -0.003, 15.585], [1.253, 3.773, 15.588], [3.765, 3.773, 15.588], [5.027, 1.885, 16.919], [5.027, 5.662, 16.917], [2.509, 1.884, 16.945], [2.509, 5.662, 16.945], [1.249, -0.003, 18.278], [1.249, 3.773, 18.278], [3.768, -0.003, 18.279], [3.768, 3.773, 18.278], [2.509, 1.885, 19.626], [2.509, 5.662, 19.629], [5.026, 1.885, 19.63], [5.026, 5.662, 19.629], [3.768, -0.004, 20.98], [3.768, 3.774, 20.98], [1.249, -0.003, 20.98], [1.249, 3.773, 20.98], [5.027, 1.885, 22.338], [5.026, 5.662, 22.335], [2.509, 1.885, 22.313], [2.509, 5.661, 22.315]]}}], "notes_on_the_results": {"notes": ["the search could add or remove atoms at the chemical potentials given, as if from a reservoir, and the interface energy includes what that gained; had the two crystals been their only source, with pure elements left over, the same cells would give 3.04 J/m², or less if those elements reacted in turn"]}, "run_times": ["structure search with the learned potential PET-MAD, 2 runs (120 to 188 atoms): 621 to 1,261 s each on 16 vCPUs (AMD EPYC, Intel Xeon).", "r²SCAN relaxation in our DFT code (188 atoms): 512 s on 16 vCPUs (AMD EPYC).", "r²SCAN single point in our DFT code (188 atoms): 799 s on 16 vCPUs (Intel Xeon)."]}